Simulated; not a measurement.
{"formula": "Pd5Se", "space_group": "C2/m", "property": "surface energy and work function", "of": {"face": "(0 1 0)", "termination": "Pd5Se, with Pd5Se at 2.19 Å beneath it as cut"}, "method": {"name": "r²SCAN on a slab", "program": "dft", "known_error": "In our r²SCAN tests, work functions were 0.2 eV too low on average and up to 0.7 (37 faces of 16 crystals), and five elements' mean surface energies within 21% of measurement; compounds' are untested."}, "notes": ["The surface stress is rough: in our test on one face of a metal, it went from 0.8 to 1.9 N/m with the mesh and the thickness.", "The cut breaks 38.0 Pd–Pd (2.71 to 3.06 Å) and 9.5 Pd–Se (2.61 Å) bonds per nm², for the two new faces together.", "The slab is bare and stoichiometric. A learned potential (PET-OMat) chose its cut and starting positions, from which r²SCAN relaxed it. A reconstruction may have been missed, and no other thickness was tried."], "values": {"surface_energy_J_per_m2": 1.1, "work_function_eV": 5.0, "tensile_surface_stress_averaged_over_directions_N_per_m": 2.1, "outer_atoms_move_out_from_slab_middle_A": {"Pd": {"least": -0.18, "greatest": 0.04}, "Se": 0.04}}, "structure": {"cell": {"a": 9.22, "b": 4.381, "c": 5.435, "beta": 122.8}, "sites": [["Pd", "2a", 0, 0, 0], ["Pd", "4i", 0.3076, 0, 0.6737], ["Pd", "4i", 0.3586, 0, 0.2065], ["Se", "2c", 0, 0, 0.5]], "relaxed_in": "r²SCAN", "starting_structure": "a calculated one from the Alexandria database", "slab": {"atoms": 30, "thickness_A": 11.0, "surface_cell": {"a": 5.44, "b": 7.76, "gamma": 86.7}}}, "ground_state": {"method": "r²SCAN", "program": "dft", "energy_above_hull_meV_per_atom": 48, "magnetic_order": "none"}, "run_times": {"this_property": ["The learned potential PET-OMat, first guess at the structure, which DFT may not use (6 atoms): 10 s on 4 vCPUs (AMD EPYC).", "The learned potential PET-OMat, screening and relaxations of candidate slabs, 3 runs (at most 112 atoms): from 42 s (1 face) to 7.0 min (15 faces) on 16 vCPUs, summing to 8.7 min.", "r²SCAN relaxation in a fixed cell (42 atoms, 30 k-points, cell with vacuum, 6 steps): 7 s on one H100 GPU.", "r²SCAN relaxation in a fixed cell, 3 runs (cell with vacuum): from 40 s (18 atoms, 81 k-points, 5 steps) to 2.0 min (36 atoms, 40 k-points, 6 steps) on 16 vCPUs (AMD EPYC), summing to 3.4 min.", "r²SCAN single point (42 atoms, 56 k-points, cell with vacuum): 6 s on one H100 GPU.", "r²SCAN single point (6 atoms, 2,408 k-points): 4.0 min on 4 vCPUs (Intel Xeon Platinum 8488C).", "r²SCAN single point, 6 runs: from 24 s (6 atoms, 2,100 k-points) to 90 s (36 atoms, 77 k-points, cell with vacuum) on 16 vCPUs (AMD EPYC), summing to 5.0 min.", "Together these used 4.8 vCPU-hours and 13 s of an H100.", "These runs were for 4 cuts of its faces together."]}}